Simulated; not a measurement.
{"formula": "Y6ScIn", "space_group": "P4/mmm", "property": "magnetic ground state among collinear orders", "method": {"name": "r²SCAN", "program": "dft", "known_error": "On metals with no moment on V to Ni or in an f shell in our tests, it told rightly whether a magnet has a net moment or is an antiferromagnet in 4 of 7, gave moments to 7 of 18 that have no magnetic order, and made weak magnets' moments several times too large. Its competing phases and elements may have used any of our builds. Put on one zero, their energies agreed within 0.13 meV per atom in nine of ten, but about one magnetic run in fifty ended in another state."}, "notes": ["The moments are spins alone, and a site's is that within a sphere whose radius is about 0.4 of its atom's shortest bond.", "A label such as Y2 counts that element's sites, in the structure's order.", "r²SCAN can give a metal moments that are too large, or that the real one lacks, and can choose the wrong order."], "caution": "Some of these results are doubtful; see the notes after them.", "values": {"magnetic_order": "antiferromagnetic", "kind_of_order_is_decided_in_this_method": true, "net_moment_μB_per_formula_unit": 0.0, "site_moments_μB": {"Y2": [0.41, -0.41]}, "list_of_orders": [{"order": "the ground state's order (spins opposed in all of the Y2–Y2 pairs at 4.91 Å)", "energy_meV_per_magnetic_atom": -96}, {"order": "spins opposed in half of the Y2–Y2 pairs at 4.91 Å", "energy_meV_per_magnetic_atom": -27}, {"order": "spins opposed in none of the Y2–Y2 pairs at 4.91 Å, all of the Y1–Y2 pairs at 5.02 Å and all of the Sc–Y2 pairs at 6.10 Å (0.3 μB on Sc)", "energy_meV_per_magnetic_atom": 0}]}, "structure": {"cell": {"a": 4.927, "c": 9.937}, "sites": [["Y", "1a", 0, 0, 0], ["Y", "1b", 0, 0, 0.5], ["Y", "4i", 0, 0.5, 0.2532], ["Sc", "1c", 0.5, 0.5, 0], ["In", "1d", 0.5, 0.5, 0.5]], "relaxed_in": "r²SCAN", "starting_structure": "a calculated one from the Alexandria database"}, "ground_state": {"method": "r²SCAN", "program": "dft", "energy_above_hull_meV_per_atom": 64}, "notes_on_the_results": {"notes": ["By their coarse meshes of k-points, the list's energies can be several meV off.", "Spins are opposed in all of the Y2–Y2 pairs at 4.93 Å and in none at 6.97 Å. The spins form alternating (111) layers, 3.3 Å apart.", "This is the lowest state found from 13 collinear starts. The list's distances and energies, per magnetic atom, are from rougher runs with fewer k-points, on the structure relaxed from parallel spins. With the two compared states relaxed and with the full k-points, this state lies 101 meV per magnetic atom below the state that parallel spins led to. Some spins of a parallel start turned over by themselves, so there is no relaxed parallel state to compare with. The list leaves out further states, from +6.3 up. The atoms that count as magnetic here are 1/6 of the Y."]}}